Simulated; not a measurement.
{"formula": "Y10RuAl3", "space_group": "P6_3/mmc", "property": "orbital make-up of the electronic states", "method": {"name": "r²SCAN, with Löwdin's projections of the states", "program": "our DFT code", "known_error": "In our tests on 61 crystals, our DFT code and VASP agreed within 0.05 eV on a centre and 1 point on a share nine times in ten, but another choice of orbitals often changes a share by 10 to 60% of itself, and typically moves a centre by 0.1 eV, or by 0.3 for an early metal's d and 0.7 for a metal's p."}, "notes": ["Our DFT code projects the states on free atoms' orbitals, made orthogonal by Löwdin's method, and our own script averages over energy, so counts and shares are approximate.", "A shell's centre is the mean energy of the middle 80% of its filled states, over all its element's atoms, and its marks are the means around their 10% and 90% points. Its count includes its share of the bonds, so a formally empty shell has one too.", "Energies are from the Fermi level, and states are counted down to −12 eV, or −17 for Y 4d and Al 3p. A shell may have gaps between its marks, so its centre is a mean and needn't be a level. Weight in a distant band can pull a mark far out, and the centre too.", "Densities of states are of both spins, and are converged to about 5%, except beside narrow peaks and in dips. Those at the Fermi level are averaged over about 0.1 eV, so beside a steep edge they take in its tail.", "The rest of the states lies in shells that aren't named, such as most elements' outer s, or in no orbital, as between the atoms. Most metals' empty p shells aren't projected on, so their neighbours' counts and shares take in part of that weight.", "The d shell of Y is wide enough to take in part of the neighbours' states, so its weight in the filled states and at the Fermi level can be too high."], "structure": {"cell": {"a": 9.61, "c": 9.619}, "sites": [["Y", "2a", 0, 0, 0], ["Y", "6h", 0.5406, 0.0812, 0.25], ["Y", "12k", 0.2081, 0.4162, 0.0604], ["Ru", "2c", "1/3", "2/3", 0.25], ["Al", "6h", 0.8873, 0.7746, 0.25]], "relaxed_in": "r²SCAN", "starting_structure": "a measured one from the Crystallography Open Database"}, "values": {"filled_shells": {"Y 4d": {"electrons_per_atom": 2.0, "centre_eV": -1.32, "lower_mark_eV": -3.2, "upper_mark_eV": -0.2}, "Ru 4d": {"electrons_per_atom": 7.5, "centre_eV": -2.23, "lower_mark_eV": -2.6, "upper_mark_eV": -1.4}, "Al 3p": {"electrons_per_atom": 2.4, "centre_eV": -1.86, "lower_mark_eV": -4.0, "upper_mark_eV": -0.5}}, "states_at_the_fermi_level_per_eV_per_atom": 0.76, "mean_states_per_eV_per_atom_in_ranges_from_the_fermi_level": {"−1.5 to 0 eV": 0.88, "−0.3 to 0 eV": 0.83, "0 to 0.3 eV": 0.86, "0 to 1.5 eV": 1.1}, "shares_at_the_fermi_level_percent": {"Y 4d": 75, "Al 3p": 10, "Ru 4d": 2, "the rest": 13}, "states_at_the_fermi_level_per_eV_per_atom_of_its_element": {"Y 4d": 0.8, "Ru 4d": 0.17, "Al 3p": 0.36}}, "ground_state": {"method": "r²SCAN", "program": "our DFT code", "energy_above_hull_meV_per_atom": 0, "magnetic_order": "none"}, "notes_on_the_results": {"notes": ["Within 1.5 eV of the Fermi level the density of states, per eV and atom and averaged over about 0.1 eV, is highest (1.69) at +1.30 eV. Within 1.5 eV of the Fermi level it is lowest (0.58) at −1.35 eV."]}, "run_times": {"this_property": ["Our DFT code, r²SCAN single point with density of states (28 atoms, 100 k-points, 448-point k-mesh for the density of states): 30 s on 16 vCPUs (AMD EPYC)."]}}